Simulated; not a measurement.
{"property": "adsorption energy", "adsorbate": "HF", "adsorbate_name": "hydrogen fluoride", "adsorbate_formula": "HF", "surface": "TiN(111), with a full layer of O in the places of the next N", "series": ["Adsorption of the hydrides of C, N, O and F on TiN(111), with a full layer of O in the places of the next N, changing the element", "Adsorption of the hydrogen halides on TiN(111), with a full layer of O in the places of the next N, changing the halogen", "Adsorption of fluorinating gases on TiN(111), with a full layer of O in the places of the next N, changing the gas", "Adsorption of HF on TiN(111), changing how the surface is ended"], "definition": "The energy of the slab with one adsorbate, less those of the relaxed clean slab and the free adsorbate, so that a negative one means binding. It has no zero-point, thermal or spin–orbit term.", "method": "Plane-wave PAW DFT, with a dipole correction and Gaussian smearing of 0.2 eV, extrapolated to none. r²SCAN+rVV10 relaxed the slabs at a cutoff of 570 eV with a shifted 2×2 mesh, and their energies are single points with a shifted 3×3 mesh. rev-vdW-DF2 and vdW-DF2 each relaxed the lowest structure and its references again, with no search of its own (so a looser form may be lower in it) and with the slab scaled to its own lattice, at 510 eV (570 for vdW-DF2). The free adsorbate is in a box, at Γ with 0.01 eV of smearing. The DFT code's cutoffs are the middle of a smooth edge, and its single points have its search for lower electronic states. The slab's runs have no spin.", "slab": "The slab was cut from the bulk crystal, with 7 atomic layers, of which 4 are Ti. The lowest 3 are held at the bulk's places. A held layer of O covers its back. Its cell has 48 Ti, 36 N and 24 O, and one adsorbate on one side, which is 1.08 per nm².", "search": "The learned potential PET-MAD with D3 and another learned potential proposed poses from 208 starts and 24 further moves. DFT took a few steps in 10 trials, and went on to relax 4. The search was for the whole molecule, and didn't look for its reactions, whose products may lie much lower. Starts were put in contact, so a barrier may lie between the gas and a structure here.", "known_errors": "This sort of face wasn't checked against measurements. On others r²SCAN+rVV10 mostly bound small adsorbates too strongly, with mean errors of 23% for atoms, radicals and CO on bare metals, 31% for other molecules there and 41% on bare conducting compounds. Against the RPA on its own structures, on Cu, Ru, Mo and TiN, r²SCAN+rVV10 bound molecules more strongly by 0.42 eV on average (44%, in 38 cases), and atoms and radicals by 0.45 eV (12%, in 17). rev-vdW-DF2 did so by 21% and 13%. In 70 random cases, two searches that were at least as thorough as this one differed by over 0.05 eV in five (by up to 1.2 eV, or about 50%), and in a sixth only one of them found a minimum with the molecule whole. So a lower structure is missed in a few per cent or more. In 25 cases, 1.3 to 2 times the area moved the energy by 0.02 eV on average (1%), and 0.19 at most. On ten metallic faces two more held layers moved CO's and O's energies by 0.06 eV on average (2%), and by 0.13 at most.", "notes": ["The full, ordered layer is an idealised ending."], "adsorption_energy_eV": {"r²SCAN+rVV10": -0.22, "rev-vdW-DF2": -0.19, "vdW-DF2": -0.24}, "agreement": "The 3 functionals agree on the sign. They span 0.05 eV, or 23% of r²SCAN+rVV10's value.", "in_r²SCAN+rVV10": {"geometry": {"about": "A bond here is a distance within 0.4 Å of the sum of two covalent radii, or 0.3 Å with H.", "binding": "No atom of it is within bonding distance of the surface. It donates 1 hydrogen bond.", "hydrogen_bonds_ang": [{"adsorbate F–H···O": 1.76}], "height_of_its_lowest_F_over_the_outermost_O_ang": 2.58, "its_most_changed_bonds_free_and_adsorbed_ang": {"F–H": [[0.921, 0.933]]}, "largest_move_in_the_slab_but_for_H_ang": {"Ti": 0.03}, "shortest_distance_to_its_periodic_images_ang": 9.98}, "parts_of_the_energy_eV": {"straining_the_slab": 0.02, "straining_the_adsorbate": 0.01, "joining_the_two_in_those_shapes": -0.25}, "rVV10's_term_within_the_whole_eV": -0.06, "bader_charges_e": {"net_on_the_adsorbate's_atoms": -0.03, "at_its_closest_bonds_before_and_after": {"adsorbate H": [0.72, 0.72], "surface O (which had bonds to 3 Ti)": [-1.19, -1.24]}}, "dipole_of_the_free_adsorbate_debye": 1.79, "work_function_clean_and_covered_eV": [5.64, 6.4], "d_band_centre_of_the_clean_site_from_the_fermi_level_eV": {"Ti": 0.69}, "vibrations": {"about": "Harmonic and unscaled. The slab is fixed. Modes against the surface are rough, and those under 100 cm⁻¹ aren't listed.", "free_per_cm": [4092], "adsorbed_per_cm": [3779, 551, 535, 141], "change_of_zero_point_energy_on_adsorption_eV": 0.06}, "structure": {"about": "In Å, from the slab's nearest atom, with z along the outward normal.", "cell_ang": [[10.347, 0.0, 0.0], [-5.174, 8.961, 0.0], [0.0, 0.0, 26.0]], "adsorbate": ["F -0.54 -0.63 2.55", "H -0.27 -0.32 1.71"], "nearest_atoms_of_the_slab": ["O 0.00 0.00 0.00", "Ti -1.72 0.01 -0.97", "O -2.59 -1.50 -0.03", "Ti 0.87 -1.49 -0.97", "O 0.00 -2.99 -0.02", "O -2.59 1.50 -0.02", "Ti 0.87 1.50 -0.96", "O 2.59 -1.49 -0.02", "O 0.00 2.99 -0.02", "O 2.59 1.49 -0.02"]}}, "as_the_other_functionals_relaxed_it": {"rev-vdW-DF2": {"lattice_longer_by_percent": 0.1, "distance_from_its_H_to_Ti_ang": 3.19}, "vdW-DF2": {"lattice_longer_by_percent": 2.5, "distance_from_its_H_to_Ti_ang": 3.25}}, "orbital_levels_from_the_vacuum_eV": {"about": "An empty level within 1.2 eV of the vacuum is left out.", "r²SCAN+rVV10": {"free_adsorbate": {"highest_filled": -10.07}}}, "runs_below": "They are those on the slab with its adsorbate, and any that ran out of memory. The references' had like inputs, and are left out with their warnings. The first steps were stopped after six on purpose, which the DFT code can call a failure.", "run_times": ["relaxations with a learned potential, and not DFT (110 atoms): 15 s on one shared H100.", "search for poses with the learned potential PET-MAD-S 1.6.0 and D3 (110 atoms): 681 s on 16 vCPUs (AMD EPYC).", "r²SCAN+rVV10 first steps from several poses in the DFT code, 3 runs (110 atoms): 482 to 745 s each on 8 vCPUs (AMD EPYC).", "r²SCAN+rVV10 relaxation, 2 runs (110 atoms): 261 to 431 s each on 8 vCPUs (AMD EPYC).", "r²SCAN+rVV10 forces at displaced structures, for vibrations, in the DFT code (110 atoms): 875 s on 8 vCPUs (AMD EPYC).", "r²SCAN+rVV10 single point, 3 runs (110 atoms): 468 to 618 s each on 8 vCPUs (AMD EPYC).", "rev-vdW-DF2 relaxation (110 atoms): 267 s on 8 vCPUs (AMD EPYC).", "rev-vdW-DF2 single point (110 atoms): 79 s on 8 vCPUs (AMD EPYC).", "vdW-DF2 relaxation (110 atoms): 545 s on 8 vCPUs (AMD EPYC).", "vdW-DF2 single point (110 atoms): 155 s on 8 vCPUs (AMD EPYC)."]}